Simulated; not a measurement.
{"material": "ZrGa₂ on AlGaSb₂(001)", "family": "metallic compounds on III–V and II–VI semiconductors", "design": {"semiconductor": "AlGaSb2", "face": "(001)", "contact": "ZrGa2"}, "name": "ZrGa₂ on AlGaSb₂(001)", "semiconductor": "AlGaSb2", "semiconductor_face": "(001)", "contact": "ZrGa2", "contact_structure": "relaxed from COD 1522709", "contact_space_group": "Cmmm", "spin": "none, so any magnetic order is left out", "terminating_element": null, "segregated_element": null, "method": "Periodic cells of alternating semiconductor and contact, each with two interfaces and its own orientation of the contact, which takes the strain. The learned potential PET-MAD chose each cell's endings and arrangement. Our DFT code then relaxed all but the semiconductor's middle in r²SCAN (PAW, 480 eV). A barrier joins r²SCAN's Fermi level to the bulk's HSE06 band edges through the electrostatic potential in that middle, with spin–orbit coupling in the valence edge. It and the interface energy are means of the cell's two interfaces. The interface energy is against the bulk semiconductor and the strained contact, whose strain energy is the learned potential's, at the chemical potentials given, which are in the middle of any range that is left free, and against the pure element for any added atoms. That with no reservoir has each cell at the potentials that favour it least, of those that the two crystals allow with the difference between the two mixed elements held as given. A relaxation has settled once its forces are under 0.12 eV/Å and the next step promises under 0.03 eV, or once they are under 0.35 eV/Å and two steps have gained under 0.03 eV.", "check_against_measurements": {"summary": "This method failed its comparison with measurements on such contacts. Against 47 published barriers of cleanly laid contacts on III–V crystals, nearly all pure metals and two on an antimony-covered face, it was 0.30 eV off (root mean square), and 0.19 eV too low on average. The difference between two contacts on one crystal was 0.22 eV off, which is worse than the 0.17 eV of predicting none, though the difference between two semiconductors under one metal did beat that. These compounds, the ordered alloys and interface energies are unchecked. So these values are this method's, and aren't known to be a real contact's.", "properties": {}}, "notes": ["every interface is clean and at 0 K; the search lets the outer 3 to 4 Å of each crystal mix, which for a reactive metal can take up most or all of the contact, as that may be only 11 Å thick", "the search is short and can miss the lowest arrangement, and the barriers have no image lowering or band bending", "the k-mesh is shifted to leave out the zone's centre, so states at a band's very edge aren't sampled; a negative barrier means that the Fermi level lies in the band, and its size is rough", "VASP supplied the band edges' small steps from the k-mesh to the true extrema, and the spin–orbit shift", "the two mixed elements' chemical potentials differ as the energies of formation of AlSb and GaSb do, or as nearly as the contact allows", "AlGaSb₂ is an ordered crystal, which stands for the alloy with equal parts", "a parent compound's calculated gap is 0.2 to 0.4 eV too narrow, so this crystal's is probably narrower than the real alloy's"], "caution": "Some of these results are doubtful; see the notes after them.", "electron_barrier_eV": 0.52, "hole_barrier_eV": 0.33, "hse06_band_gap_eV": 0.85, "interface_energy_J_per_m2": 0.95, "interface_energy_with_no_reservoir_J_per_m2": 1.05, "values_are": "means over the cells", "cells_without_a_result": 0, "barrier_standard_error_eV": 0.08, "barrier_standard_error_is": "from the 0.14 eV by which such a contact's cells usually scatter", "chemical_potentials_against_the_elements_eV": {"Al": -0.3, "Ga": -0.23, "Sb": -0.23, "Zr": -1.4}, "cells": [{"contact_face": "(130)", "contact_strains_percent": [5.6, -0.9], "area_angstrom2": 76.0, "formula": "Al16Ga58Sb36Zr20", "electron_barrier_eV": 0.44, "hole_barrier_eV": 0.41, "interface_energy_J_per_m2": 0.87, "k_mesh": [4, 4, 1], "largest_force_eV_per_angstrom": 0.096, "relaxation_settled": true, "thickest_mixed_layer_angstrom": 0.0, "contact_atoms": 60, "contact_atoms_over_3.6_angstrom_from_the_semiconductors": 40, "structure_from_the_learned_potential": {"lattice_angstrom": [[8.716, 0.0, 0.0], [0.0, 8.716, 0.0], [-2.194, 2.008, 40.868]], "species": ["Ga", "Ga", "Ga", "Ga", "Ga", "Ga", "Zr", "Zr", "Ga", "Ga", "Zr", "Zr", "Ga", "Ga", "Ga", "Ga", "Ga", "Ga", "Sb", "Sb", "Sb", "Sb", "Al", "Al", "Al", "Al", "Sb", "Sb", "Sb", "Sb", "Ga", "Ga", "Ga", "Ga", "Sb", "Sb", "Sb", "Sb", "Al", "Al", "Al", "Al", "Sb", "Sb", "Sb", "Sb", "Ga", "Ga", "Ga", "Ga", "Sb", "Sb", "Sb", "Sb", "Al", "Al", "Al", "Al", "Sb", "Sb", "Sb", "Sb", "Ga", "Ga", "Ga", "Ga", "Sb", "Sb", "Sb", "Sb", "Al", "Al", "Al", "Al", "Sb", "Sb", "Sb", "Sb", "Ga", "Ga", "Ga", "Ga", "Sb", "Sb", "Ga", "Ga", "Sb", "Sb", "Zr", "Zr", "Ga", "Ga", "Zr", "Zr", "Ga", "Ga", "Ga", "Ga", "Ga", "Ga", "Zr", "Zr", "Ga", "Ga", "Zr", "Zr", "Ga", "Ga", "Ga", "Ga", "Ga", "Ga", "Zr", "Zr", "Ga", "Ga", "Zr", "Zr", "Ga", "Ga", "Ga", "Ga", "Ga", "Ga", "Zr", "Zr", "Ga", "Ga", "Zr", "Zr"], "cartesian_positions_angstrom": [[0.014, 8.259, -16.942], [4.372, 8.26, -16.941], [4.374, 2.246, -16.922], [0.016, 2.246, -16.921], [4.373, 5.203, -16.814], [0.015, 5.202, -16.814], [6.547, 3.778, -15.447], [2.192, 3.778, -15.447], [2.196, 6.561, -15.286], [6.554, 6.561, -15.286], [2.19, 0.603, -15.277], [6.553, 0.603, -15.277], [0.012, 2.253, -14.348], [4.37, 2.248, -14.348], [0.009, 7.84, -13.89], [4.368, 7.844, -13.89], [4.367, 5.231, -13.882], [0.009, 5.229, -13.881], [6.546, 4.344, -12.346], [2.189, 4.344, -12.346], [2.187, 0.023, -12.31], [6.546, 0.023, -12.31], [6.535, 6.537, -10.807], [2.177, 6.537, -10.808], [2.185, 2.19, -10.737], [6.542, 2.19, -10.737], [8.714, 6.534, -9.253], [4.356, 6.534, -9.253], [0.004, 2.186, -9.205], [4.362, 2.186, -9.204], [-0.001, -0.017, -7.69], [-0.001, 4.379, -7.683], [4.357, -0.017, -7.69], [4.358, 4.379, -7.683], [6.537, 8.716, -6.152], [6.537, 4.358, -6.152], [2.179, 0.0, -6.152], [2.179, 4.358, -6.152], [6.537, 6.537, -4.608], [6.537, 2.179, -4.608], [2.179, 6.537, -4.608], [2.179, 2.179, -4.608], [8.716, 6.537, -3.064], [0.0, 2.179, -3.064], [4.358, 6.537, -3.064], [4.358, 2.179, -3.064], [0.0, 0.0, -1.532], [0.0, 4.358, -1.532], [4.358, 0.0, -1.532], [4.358, 4.358, -1.532], [6.537, 8.716, 0.0], [6.537, 4.358, 0.0], [2.179, 0.0, 0.0], [2.179, 4.358, 0.0], [6.537, 6.537, 1.544], [6.537, 2.179, 1.544], [2.179, 6.537, 1.544], [2.179, 2.179, 1.544], [8.716, 6.537, 3.088], [0.0, 2.179, 3.088], [4.358, 6.537, 3.088], [4.358, 2.179, 3.088], [0.0, 0.0, 4.62], [0.0, 4.358, 4.62], [4.358, 0.0, 4.62], [4.358, 4.358, 4.62], [6.537, 8.716, 6.152], [6.537, 4.358, 6.152], [2.179, 0.0, 6.152], [2.179, 4.358, 6.152], [6.534, 6.545, 7.672], [6.535, 2.171, 7.712], [2.176, 6.545, 7.671], [2.177, 2.171, 7.712], [8.714, 6.548, 9.184], [4.355, 6.548, 9.185], [4.355, 2.081, 9.264], [8.714, 2.081, 9.264], [0.003, 4.346, 10.704], [4.361, 4.346, 10.704], [4.356, 8.602, 10.915], [-0.002, 8.602, 10.915], [6.536, 5.373, 12.138], [2.178, 5.372, 12.138], [6.533, 8.132, 12.298], [2.175, 8.132, 12.298], [2.175, 2.216, 12.544], [6.533, 2.215, 12.544], [8.712, 3.949, 13.765], [4.354, 3.949, 13.765], [8.716, 6.675, 13.789], [4.358, 6.675, 13.789], [8.709, 0.666, 14.008], [4.351, 0.666, 14.008], [2.176, 2.24, 15.334], [6.534, 2.24, 15.334], [2.177, 7.942, 15.297], [6.535, 7.943, 15.297], [2.175, 4.92, 15.506], [6.534, 4.92, 15.506], [8.714, 6.523, 16.608], [4.356, 6.523, 16.608], [0.017, 0.548, 16.779], [4.374, 0.548, 16.779], [8.714, 3.298, 16.946], [4.355, 3.298, 16.946], [2.176, 4.925, 18.14], [6.534, 4.924, 18.14], [2.18, 1.892, 18.277], [6.538, 1.892, 18.276], [2.178, 7.6, 18.327], [6.536, 7.6, 18.327], [8.716, 0.478, 19.54], [4.358, 0.478, 19.54], [0.017, 3.236, 19.671], [4.376, 3.236, 19.671], [8.714, 5.982, 19.833], [4.357, 5.982, 19.833], [2.176, 7.578, 21.035], [6.535, 7.578, 21.035], [2.181, 4.574, 21.111], [6.539, 4.574, 21.112], [2.178, 1.531, 21.228], [6.537, 1.532, 21.228], [8.717, 3.134, 22.387], [4.358, 3.134, 22.387], [0.016, 5.894, 22.608], [4.374, 5.894, 22.608], [8.715, -0.073, 22.755], [4.357, -0.073, 22.755]]}, "structure_relaxed_in_r2scan": {"lattice_angstrom": [[8.716, 0.0, 0.0], [0.0, 8.716, 0.0], [-2.186, 1.983, 40.906]], "species": ["Ga", "Ga", "Ga", "Ga", "Ga", "Ga", "Zr", "Zr", "Ga", "Ga", "Zr", "Zr", "Ga", "Ga", "Ga", "Ga", "Ga", "Ga", "Sb", "Sb", "Sb", "Sb", "Al", "Al", "Al", "Al", "Sb", "Sb", "Sb", "Sb", "Ga", "Ga", "Ga", "Ga", "Sb", "Sb", "Sb", "Sb", "Al", "Al", "Al", "Al", "Sb", "Sb", "Sb", "Sb", "Ga", "Ga", "Ga", "Ga", "Sb", "Sb", "Sb", "Sb", "Al", "Al", "Al", "Al", "Sb", "Sb", "Sb", "Sb", "Ga", "Ga", "Ga", "Ga", "Sb", "Sb", "Sb", "Sb", "Al", "Al", "Al", "Al", "Sb", "Sb", "Sb", "Sb", "Ga", "Ga", "Ga", "Ga", "Sb", "Sb", "Ga", "Ga", "Sb", "Sb", "Zr", "Zr", "Ga", "Ga", "Zr", "Zr", "Ga", "Ga", "Ga", "Ga", "Ga", "Ga", "Zr", "Zr", "Ga", "Ga", "Zr", "Zr", "Ga", "Ga", "Ga", "Ga", "Ga", "Ga", "Zr", "Zr", "Ga", "Ga", "Zr", "Zr", "Ga", "Ga", "Ga", "Ga", "Ga", "Ga", "Zr", "Zr", "Ga", "Ga", "Zr", "Zr"], "cartesian_positions_angstrom": [[0.01, 8.298, -17.007], [4.368, 8.298, -17.006], [4.368, 2.261, -16.918], [0.01, 2.261, -16.918], [4.368, 5.241, -16.832], [0.01, 5.24, -16.831], [6.546, 3.753, -15.513], [2.189, 3.753, -15.513], [2.19, 6.535, -15.33], [6.548, 6.535, -15.33], [2.189, 0.583, -15.256], [6.547, 0.583, -15.256], [0.01, 2.246, -14.344], [4.368, 2.245, -14.345], [0.01, 7.807, -13.915], [4.368, 7.809, -13.913], [4.366, 5.174, -13.882], [0.008, 5.172, -13.882], [6.546, 4.364, -12.324], [2.188, 4.364, -12.323], [2.188, 0.001, -12.306], [6.548, 0.001, -12.306], [6.538, 6.534, -10.779], [2.18, 6.534, -10.779], [2.183, 2.186, -10.764], [6.542, 2.186, -10.764], [8.717, 6.542, -9.226], [4.359, 6.542, -9.226], [0.004, 2.19, -9.214], [4.362, 2.19, -9.214], [0.0, 0.002, -7.687], [0.0, 4.372, -7.683], [4.359, 0.002, -7.687], [4.359, 4.372, -7.683], [6.537, 8.716, -6.152], [6.537, 4.358, -6.152], [2.179, 0.0, -6.152], [2.179, 4.358, -6.152], [6.537, 6.537, -4.608], [6.537, 2.179, -4.608], [2.179, 6.537, -4.608], [2.179, 2.179, -4.608], [8.716, 6.537, -3.064], [0.0, 2.179, -3.064], [4.358, 6.537, -3.064], [4.358, 2.179, -3.064], [0.0, 0.0, -1.532], [0.0, 4.358, -1.532], [4.358, 0.0, -1.532], [4.358, 4.358, -1.532], [6.537, 8.716, 0.0], [6.537, 4.358, 0.0], [2.179, 0.0, 0.0], [2.179, 4.358, 0.0], [6.537, 6.537, 1.544], [6.537, 2.179, 1.544], [2.179, 6.537, 1.544], [2.179, 2.179, 1.544], [8.716, 6.537, 3.088], [0.0, 2.179, 3.088], [4.358, 6.537, 3.088], [4.358, 2.179, 3.088], [0.0, 0.0, 4.62], [0.0, 4.358, 4.62], [4.358, 0.0, 4.62], [4.358, 4.358, 4.62], [6.537, 8.716, 6.152], [6.537, 4.358, 6.152], [2.179, 0.0, 6.152], [2.179, 4.358, 6.152], [6.536, 6.546, 7.674], [6.537, 2.174, 7.724], [2.178, 6.546, 7.674], [2.179, 2.174, 7.724], [8.716, 6.582, 9.198], [4.357, 6.582, 9.198], [4.358, 2.096, 9.301], [8.716, 2.096, 9.301], [0.001, 4.38, 10.676], [4.359, 4.38, 10.676], [4.357, 8.62, 10.945], [-0.001, 8.62, 10.945], [6.538, 5.383, 12.12], [2.18, 5.383, 12.12], [6.536, 8.087, 12.29], [2.178, 8.087, 12.29], [2.18, 2.224, 12.596], [6.538, 2.224, 12.596], [8.717, 3.934, 13.756], [4.359, 3.934, 13.756], [8.717, 6.644, 13.828], [4.359, 6.644, 13.828], [8.716, 0.623, 13.969], [4.358, 0.623, 13.969], [2.179, 2.231, 15.354], [6.538, 2.231, 15.354], [2.179, 7.904, 15.3], [6.537, 7.904, 15.3], [2.18, 4.924, 15.512], [6.538, 4.924, 15.512], [8.717, 6.536, 16.659], [4.359, 6.536, 16.659], [-0.009, 0.558, 16.771], [4.349, 0.558, 16.772], [8.717, 3.324, 16.948], [4.359, 3.324, 16.948], [2.18, 4.924, 18.137], [6.538, 4.924, 18.137], [2.179, 1.901, 18.266], [6.537, 1.9, 18.265], [2.18, 7.582, 18.347], [6.539, 7.582, 18.347], [8.718, 0.48, 19.544], [4.36, 0.48, 19.544], [-0.006, 3.225, 19.69], [4.352, 3.225, 19.69], [8.718, 5.982, 19.829], [4.36, 5.982, 19.829], [2.181, 7.593, 21.025], [6.54, 7.593, 21.025], [2.18, 4.568, 21.129], [6.538, 4.568, 21.13], [2.181, 1.523, 21.254], [6.54, 1.523, 21.253], [8.718, 3.118, 22.42], [4.36, 3.118, 22.42], [-0.004, 5.884, 22.594], [4.355, 5.884, 22.594], [8.719, -0.085, 22.76], [4.362, -0.085, 22.76]]}}, {"contact_face": "(010)", "contact_strains_percent": [-2.2, -5.6], "area_angstrom2": 76.0, "formula": "Al16Ga58Sb34Zr20", "electron_barrier_eV": 0.63, "hole_barrier_eV": 0.22, "interface_energy_J_per_m2": 0.89, "k_mesh": [4, 4, 1], "largest_force_eV_per_angstrom": 0.092, "relaxation_settled": true, "thickest_mixed_layer_angstrom": 0.3, "contact_atoms": 57, "contact_atoms_over_3.6_angstrom_from_the_semiconductors": 33, "structure_from_the_learned_potential": {"lattice_angstrom": [[8.716, 0.0, 0.0], [0.0, 8.716, 0.0], [-4.069, 3.004, 39.875]], "species": ["Ga", "Ga", "Ga", "Ga", "Ga", "Ga", "Ga", "Ga", "Ga", "Ga", "Zr", "Ga", "Zr", "Ga", "Ga", "Zr", "Zr", "Ga", "Ga", "Zr", "Ga", "Ga", "Sb", "Sb", "Sb", "Sb", "Al", "Al", "Al", "Al", "Sb", "Sb", "Sb", "Sb", "Ga", "Ga", "Ga", "Ga", "Sb", "Sb", "Sb", "Sb", "Al", "Al", "Al", "Al", "Sb", "Sb", "Sb", "Sb", "Ga", "Ga", "Ga", "Ga", "Sb", "Sb", "Sb", "Sb", "Al", "Al", "Al", "Al", "Sb", "Sb", "Sb", "Sb", "Ga", "Ga", "Ga", "Ga", "Sb", "Sb", "Sb", "Sb", "Al", "Al", "Al", "Al", "Sb", "Sb", "Sb", "Sb", "Ga", "Ga", "Ga", "Ga", "Sb", "Ga", "Sb", "Ga", "Ga", "Zr", "Ga", "Ga", "Zr", "Zr", "Zr", "Zr", "Ga", "Ga", "Ga", "Ga", "Ga", "Ga", "Ga", "Ga", "Ga", "Ga", "Zr", "Zr", "Zr", "Zr", "Zr", "Ga", "Ga", "Ga", "Ga", "Ga", "Ga", "Ga", "Ga", "Ga", "Ga", "Zr", "Zr", "Zr", "Zr", "Zr"], "cartesian_positions_angstrom": [[0.152, 0.454, -17.311], [1.053, 3.096, -17.325], [7.073, 3.961, -17.302], [1.926, 5.726, -17.279], [7.949, 6.612, -17.27], [4.494, 4.821, -17.237], [6.174, 1.286, -17.226], [3.668, 2.188, -17.236], [2.814, 8.337, -17.22], [5.337, 7.454, -17.185], [8.001, 2.226, -15.365], [0.148, 4.889, -15.372], [1.04, 7.501, -15.212], [1.906, 1.386, -15.241], [5.326, 3.038, -15.137], [2.709, 3.975, -15.166], [6.252, 5.639, -15.146], [3.651, 6.534, -15.101], [7.122, 8.28, -15.03], [4.476, 0.417, -14.854], [8.682, 0.745, -13.108], [0.288, 3.563, -13.097], [2.425, 8.52, -12.467], [6.597, 4.524, -12.337], [6.178, 0.139, -12.245], [2.685, 4.231, -12.22], [2.168, 2.028, -10.835], [2.268, 6.44, -10.771], [6.526, 6.652, -10.741], [6.387, 2.34, -10.761], [8.666, 2.188, -9.312], [0.039, 6.586, -9.276], [4.386, 6.516, -9.164], [4.279, 2.141, -9.17], [0.003, 0.038, -7.719], [0.006, 4.372, -7.742], [4.365, -0.022, -7.655], [4.345, 4.329, -7.665], [6.537, 8.716, -6.152], [6.537, 4.358, -6.152], [2.179, 0.0, -6.152], [2.179, 4.358, -6.152], [6.537, 6.537, -4.608], [6.537, 2.179, -4.608], [2.179, 6.537, -4.608], [2.179, 2.179, -4.608], [8.716, 6.537, -3.064], [0.0, 2.179, -3.064], [4.358, 6.537, -3.064], [4.358, 2.179, -3.064], [0.0, 0.0, -1.532], [0.0, 4.358, -1.532], [4.358, 0.0, -1.532], [4.358, 4.358, -1.532], [6.537, 8.716, 0.0], [6.537, 4.358, 0.0], [2.179, 0.0, 0.0], [2.179, 4.358, 0.0], [6.537, 6.537, 1.544], [6.537, 2.179, 1.544], [2.179, 6.537, 1.544], [2.179, 2.179, 1.544], [8.716, 6.537, 3.088], [0.0, 2.179, 3.088], [4.358, 6.537, 3.088], [4.358, 2.179, 3.088], [0.0, 0.0, 4.62], [0.0, 4.358, 4.62], [4.358, 0.0, 4.62], [4.358, 4.358, 4.62], [6.537, 8.716, 6.152], [6.537, 4.358, 6.152], [2.179, 0.0, 6.152], [2.179, 4.358, 6.152], [6.48, 6.502, 7.725], [6.586, 2.213, 7.728], [2.097, 6.544, 7.675], [2.255, 2.172, 7.677], [4.396, 2.516, 9.246], [-0.043, 6.197, 9.238], [0.111, 2.047, 9.243], [4.24, 6.658, 9.241], [4.369, 0.258, 10.557], [8.697, 8.444, 10.564], [0.713, 4.033, 11.04], [3.651, 4.69, 11.062], [6.538, 4.327, 11.449], [2.174, 8.705, 11.739], [6.526, -0.022, 12.23], [4.772, 3.423, 13.485], [8.287, 5.248, 13.477], [2.173, 4.337, 13.499], [1.333, 1.739, 13.568], [3.01, 6.935, 13.56], [5.662, 6.136, 13.637], [7.394, 2.529, 13.643], [0.354, 7.875, 13.648], [3.994, 0.797, 13.656], [0.43, 3.493, 15.634], [3.911, 5.19, 15.637], [3.03, 2.586, 15.648], [6.534, 4.338, 15.637], [1.32, 6.09, 15.644], [7.39, 6.978, 15.666], [5.672, 1.703, 15.673], [2.171, -0.02, 15.679], [8.264, 0.843, 15.69], [4.81, 7.832, 15.688], [2.172, 4.337, 17.66], [5.66, 6.065, 17.666], [3.915, 0.858, 17.684], [0.434, 7.804, 17.686], [7.406, 2.607, 17.668], [3.059, 6.955, 18.249], [6.523, -0.024, 18.243], [4.792, 3.462, 18.245], [1.299, 1.717, 18.238], [8.27, 5.208, 18.255], [1.311, 6.078, 19.978], [4.787, 7.821, 20.018], [3.056, 2.594, 19.975], [8.269, 0.85, 19.97], [6.522, 4.338, 19.987], [3.903, 5.203, 20.584], [7.423, 6.96, 20.562], [5.672, 1.721, 20.586], [2.155, -0.003, 20.581], [0.435, 3.452, 20.553]]}, "structure_relaxed_in_r2scan": {"lattice_angstrom": [[8.716, 0.0, 0.0], [0.0, 8.716, 0.0], [-4.115, 3.03, 39.886]], "species": ["Ga", "Ga", "Ga", "Ga", "Ga", "Ga", "Ga", "Ga", "Ga", "Ga", "Zr", "Ga", "Zr", "Ga", "Ga", "Zr", "Zr", "Ga", "Ga", "Zr", "Ga", "Ga", "Sb", "Sb", "Sb", "Sb", "Al", "Al", "Al", "Al", "Sb", "Sb", "Sb", "Sb", "Ga", "Ga", "Ga", "Ga", "Sb", "Sb", "Sb", "Sb", "Al", "Al", "Al", "Al", "Sb", "Sb", "Sb", "Sb", "Ga", "Ga", "Ga", "Ga", "Sb", "Sb", "Sb", "Sb", "Al", "Al", "Al", "Al", "Sb", "Sb", "Sb", "Sb", "Ga", "Ga", "Ga", "Ga", "Sb", "Sb", "Sb", "Sb", "Al", "Al", "Al", "Al", "Sb", "Sb", "Sb", "Sb", "Ga", "Ga", "Ga", "Ga", "Sb", "Ga", "Sb", "Ga", "Ga", "Zr", "Ga", "Ga", "Zr", "Zr", "Zr", "Zr", "Ga", "Ga", "Ga", "Ga", "Ga", "Ga", "Ga", "Ga", "Ga", "Ga", "Zr", "Zr", "Zr", "Zr", "Zr", "Ga", "Ga", "Ga", "Ga", "Ga", "Ga", "Ga", "Ga", "Ga", "Ga", "Zr", "Zr", "Zr", "Zr", "Zr"], "cartesian_positions_angstrom": [[0.158, 0.417, -17.334], [1.078, 3.062, -17.388], [7.112, 3.93, -17.342], [1.952, 5.696, -17.321], [7.976, 6.586, -17.326], [4.537, 4.79, -17.286], [6.208, 1.273, -17.254], [3.693, 2.171, -17.27], [2.833, 8.308, -17.251], [5.378, 7.412, -17.221], [8.041, 2.187, -15.4], [0.183, 4.871, -15.398], [1.052, 7.481, -15.248], [1.949, 1.377, -15.314], [5.351, 2.995, -15.165], [2.738, 3.945, -15.23], [6.296, 5.592, -15.182], [3.693, 6.496, -15.132], [7.118, 8.217, -14.998], [4.488, 0.382, -14.904], [8.644, 0.723, -13.126], [0.19, 3.541, -13.103], [2.416, 8.559, -12.474], [6.513, 4.591, -12.34], [6.167, 0.173, -12.214], [2.598, 4.251, -12.271], [2.189, 2.062, -10.804], [2.24, 6.458, -10.78], [6.529, 6.681, -10.708], [6.386, 2.393, -10.766], [8.664, 2.198, -9.298], [0.037, 6.592, -9.245], [4.365, 6.537, -9.164], [4.294, 2.176, -9.145], [0.001, 0.044, -7.704], [0.006, 4.375, -7.726], [4.362, -0.009, -7.653], [4.342, 4.364, -7.651], [6.537, 8.716, -6.152], [6.537, 4.358, -6.152], [2.179, 0.0, -6.152], [2.179, 4.358, -6.152], [6.537, 6.537, -4.608], [6.537, 2.179, -4.608], [2.179, 6.537, -4.608], [2.179, 2.179, -4.608], [8.716, 6.537, -3.064], [0.0, 2.179, -3.064], [4.358, 6.537, -3.064], [4.358, 2.179, -3.064], [0.0, 0.0, -1.532], [0.0, 4.358, -1.532], [4.358, 0.0, -1.532], [4.358, 4.358, -1.532], [6.537, 8.716, 0.0], [6.537, 4.358, 0.0], [2.179, 0.0, 0.0], [2.179, 4.358, 0.0], [6.537, 6.537, 1.544], [6.537, 2.179, 1.544], [2.179, 6.537, 1.544], [2.179, 2.179, 1.544], [8.716, 6.537, 3.088], [0.0, 2.179, 3.088], [4.358, 6.537, 3.088], [4.358, 2.179, 3.088], [0.0, 0.0, 4.62], [0.0, 4.358, 4.62], [4.358, 0.0, 4.62], [4.358, 4.358, 4.62], [6.537, 8.716, 6.152], [6.537, 4.358, 6.152], [2.179, 0.0, 6.152], [2.179, 4.358, 6.152], [6.48, 6.499, 7.728], [6.595, 2.216, 7.729], [2.117, 6.549, 7.673], [2.243, 2.168, 7.675], [4.389, 2.468, 9.255], [-0.028, 6.245, 9.248], [0.113, 2.094, 9.26], [4.245, 6.615, 9.26], [4.362, 0.212, 10.596], [8.702, 8.497, 10.596], [0.708, 4.121, 11.002], [3.648, 4.597, 11.012], [6.54, 4.336, 11.503], [2.173, 8.708, 11.758], [6.527, -0.02, 12.283], [4.758, 3.417, 13.509], [8.301, 5.255, 13.521], [2.176, 4.338, 13.483], [1.332, 1.742, 13.608], [3.007, 6.937, 13.592], [5.672, 6.141, 13.643], [7.383, 2.528, 13.654], [0.365, 7.881, 13.69], [3.974, 0.801, 13.704], [0.433, 3.48, 15.647], [3.909, 5.197, 15.647], [3.037, 2.597, 15.675], [6.533, 4.341, 15.646], [1.306, 6.082, 15.669], [7.393, 6.976, 15.694], [5.667, 1.702, 15.698], [2.168, -0.022, 15.723], [8.246, 0.847, 15.706], [4.818, 7.82, 15.699], [2.167, 4.336, 17.651], [5.662, 6.058, 17.659], [3.926, 0.863, 17.688], [0.422, 7.796, 17.701], [7.397, 2.622, 17.663], [3.055, 6.953, 18.24], [6.523, -0.021, 18.239], [4.789, 3.456, 18.266], [1.294, 1.721, 18.216], [8.272, 5.206, 18.294], [1.305, 6.07, 19.981], [4.785, 7.815, 19.988], [3.048, 2.592, 19.958], [8.27, 0.858, 19.957], [6.522, 4.346, 19.98], [3.897, 5.191, 20.581], [7.413, 6.961, 20.56], [5.665, 1.728, 20.591], [2.156, -0.006, 20.558], [0.427, 3.452, 20.586]]}}, {"contact_face": "(001)", "contact_strains_percent": [3.1, -4.5], "area_angstrom2": 76.0, "formula": "Al16Ga62Sb32Zr18", "electron_barrier_eV": 0.49, "hole_barrier_eV": 0.35, "interface_energy_J_per_m2": 1.09, "rough_electron_barriers_at_the_semiconductors_upper_and_lower_faces_from_the_field_in_its_middle_eV": [0.61, 0.38], "k_mesh": [4, 4, 1], "largest_force_eV_per_angstrom": 0.028, "relaxation_settled": true, "thickest_mixed_layer_angstrom": 0.0, "contact_atoms": 63, "contact_atoms_over_3.6_angstrom_from_the_semiconductors": 45, "structure_from_the_learned_potential": {"lattice_angstrom": [[8.716, 0.0, 0.0], [0.0, 8.716, 0.0], [2.174, -2.18, 39.759]], "species": ["Ga", "Ga", "Ga", "Zr", "Zr", "Zr", "Zr", "Zr", "Zr", "Ga", "Ga", "Ga", "Ga", "Ga", "Ga", "Ga", "Ga", "Ga", "Ga", "Ga", "Ga", "Sb", "Sb", "Sb", "Sb", "Al", "Al", "Al", "Al", "Sb", "Sb", "Sb", "Sb", "Ga", "Ga", "Ga", "Ga", "Sb", "Sb", "Sb", "Sb", "Al", "Al", "Al", "Al", "Sb", "Sb", "Sb", "Sb", "Ga", "Ga", "Ga", "Ga", "Sb", "Sb", "Sb", "Sb", "Al", "Al", "Al", "Al", "Sb", "Sb", "Sb", "Sb", "Ga", "Ga", "Ga", "Ga", "Sb", "Sb", "Sb", "Sb", "Al", "Al", "Al", "Al", "Sb", "Sb", "Sb", "Sb", "Ga", "Ga", "Ga", "Ga", "Ga", "Ga", "Ga", "Ga", "Ga", "Ga", "Ga", "Zr", "Zr", "Zr", "Zr", "Ga", "Zr", "Ga", "Zr", "Ga", "Ga", "Ga", "Ga", "Ga", "Ga", "Ga", "Ga", "Ga", "Ga", "Zr", "Zr", "Zr", "Ga", "Ga", "Ga", "Zr", "Zr", "Zr", "Ga", "Ga", "Ga", "Ga", "Ga", "Ga", "Ga", "Ga", "Ga"], "cartesian_positions_angstrom": [[4.359, 2.177, -18.002], [7.29, 8.013, -17.393], [1.433, 5.058, -17.39], [1.326, 7.836, -17.454], [7.398, 5.237, -17.453], [4.49, 8.197, -17.375], [4.232, 4.872, -17.369], [7.035, 2.071, -17.2], [1.685, 2.284, -17.203], [2.966, 6.528, -15.548], [5.754, 6.545, -15.547], [4.366, 2.181, -15.468], [0.019, 3.586, -15.38], [8.71, 0.766, -15.379], [0.014, 6.543, -15.225], [2.608, 0.31, -15.08], [6.129, 4.052, -15.077], [6.091, 0.283, -14.894], [2.644, 4.073, -14.89], [0.115, 5.001, -13.179], [8.609, 8.087, -13.172], [6.386, 4.362, -12.372], [2.345, 0.001, -12.376], [6.229, 0.037, -12.221], [2.493, 4.331, -12.222], [6.409, 6.522, -10.797], [2.315, 6.56, -10.794], [6.525, 2.227, -10.766], [2.196, 2.138, -10.77], [8.72, 6.54, -9.359], [0.003, 2.18, -9.247], [4.359, 2.18, -9.202], [4.362, 6.538, -9.114], [-0.004, -0.029, -7.729], [0.003, 4.391, -7.73], [4.363, 0.024, -7.654], [4.352, 4.335, -7.654], [6.537, 8.716, -6.152], [6.537, 4.358, -6.152], [2.179, 0.0, -6.152], [2.179, 4.358, -6.152], [6.537, 6.537, -4.608], [6.537, 2.179, -4.608], [2.179, 6.537, -4.608], [2.179, 2.179, -4.608], [8.716, 6.537, -3.064], [0.0, 2.179, -3.064], [4.358, 6.537, -3.064], [4.358, 2.179, -3.064], [0.0, 0.0, -1.532], [0.0, 4.358, -1.532], [4.358, 0.0, -1.532], [4.358, 4.358, -1.532], [6.537, 8.716, 0.0], [6.537, 4.358, 0.0], [2.179, 0.0, 0.0], [2.179, 4.358, 0.0], [6.537, 6.537, 1.544], [6.537, 2.179, 1.544], [2.179, 6.537, 1.544], [2.179, 2.179, 1.544], [8.716, 6.537, 3.088], [0.0, 2.179, 3.088], [4.358, 6.537, 3.088], [4.358, 2.179, 3.088], [0.0, 0.0, 4.62], [0.0, 4.358, 4.62], [4.358, 0.0, 4.62], [4.358, 4.358, 4.62], [6.537, 8.716, 6.152], [6.537, 4.358, 6.152], [2.179, 0.0, 6.152], [2.179, 4.358, 6.152], [6.494, 6.553, 7.688], [6.575, 2.163, 7.687], [2.163, 6.606, 7.73], [2.185, 2.112, 7.728], [4.41, 1.887, 9.222], [8.655, 6.808, 9.231], [4.348, 6.802, 9.282], [8.719, 1.898, 9.28], [3.828, 4.323, 9.948], [0.53, 4.371, 9.962], [5.182, 1.287, 11.816], [7.867, 7.424, 11.82], [2.182, 4.366, 11.857], [8.029, 1.425, 11.989], [5.023, 7.275, 11.988], [7.851, 4.241, 12.063], [5.197, 4.46, 12.064], [2.082, 1.332, 12.137], [2.249, 7.369, 12.147], [6.647, 5.962, 14.027], [6.407, 2.748, 14.03], [3.785, 0.15, 14.096], [0.554, 8.557, 14.101], [3.655, 2.911, 13.862], [0.875, 3.029, 14.05], [0.682, 5.797, 13.871], [3.463, 5.681, 14.06], [6.527, -0.004, 14.18], [2.168, 4.353, 16.122], [5.06, 1.512, 16.121], [7.995, 7.199, 16.121], [5.022, 7.184, 16.135], [7.909, 4.282, 16.122], [2.091, 1.398, 16.13], [8.041, 1.53, 16.134], [2.253, 7.319, 16.133], [5.154, 4.432, 16.122], [0.853, 3.028, 18.235], [3.754, 0.158, 18.166], [6.686, 5.947, 18.218], [3.612, 2.922, 18.166], [6.53, -0.003, 18.226], [0.734, 5.787, 18.167], [3.491, 5.682, 18.232], [6.375, 2.765, 18.215], [0.589, 8.554, 18.163], [2.176, 4.356, 20.271], [4.949, 1.512, 20.286], [8.12, 7.204, 20.286], [4.975, 7.204, 20.277], [7.879, 4.284, 20.3], [2.094, 1.309, 20.347], [8.092, 1.509, 20.279], [2.256, 7.404, 20.347], [5.19, 4.429, 20.299]]}, "structure_relaxed_in_r2scan": {"lattice_angstrom": [[8.716, 0.0, 0.0], [0.0, 8.716, 0.0], [2.174, -2.182, 39.881]], "species": ["Ga", "Ga", "Ga", "Zr", "Zr", "Zr", "Zr", "Zr", "Zr", "Ga", "Ga", "Ga", "Ga", "Ga", "Ga", "Ga", "Ga", "Ga", "Ga", "Ga", "Ga", "Sb", "Sb", "Sb", "Sb", "Al", "Al", "Al", "Al", "Sb", "Sb", "Sb", "Sb", "Ga", "Ga", "Ga", "Ga", "Sb", "Sb", "Sb", "Sb", "Al", "Al", "Al", "Al", "Sb", "Sb", "Sb", "Sb", "Ga", "Ga", "Ga", "Ga", "Sb", "Sb", "Sb", "Sb", "Al", "Al", "Al", "Al", "Sb", "Sb", "Sb", "Sb", "Ga", "Ga", "Ga", "Ga", "Sb", "Sb", "Sb", "Sb", "Al", "Al", "Al", "Al", "Sb", "Sb", "Sb", "Sb", "Ga", "Ga", "Ga", "Ga", "Ga", "Ga", "Ga", "Ga", "Ga", "Ga", "Ga", "Zr", "Zr", "Zr", "Zr", "Ga", "Zr", "Ga", "Zr", "Ga", "Ga", "Ga", "Ga", "Ga", "Ga", "Ga", "Ga", "Ga", "Ga", "Zr", "Zr", "Zr", "Ga", "Ga", "Ga", "Zr", "Zr", "Zr", "Ga", "Ga", "Ga", "Ga", "Ga", "Ga", "Ga", "Ga", "Ga"], "cartesian_positions_angstrom": [[4.359, 2.181, -18.036], [7.289, 7.999, -17.466], [1.428, 5.079, -17.465], [1.328, 7.836, -17.448], [7.389, 5.242, -17.448], [4.518, 8.219, -17.279], [4.199, 4.86, -17.279], [7.044, 2.042, -17.191], [1.673, 2.32, -17.192], [2.927, 6.543, -15.527], [5.79, 6.536, -15.527], [4.359, 2.18, -15.56], [0.009, 3.646, -15.391], [8.709, 0.717, -15.391], [-0.0, 6.539, -15.259], [2.616, 0.374, -15.114], [6.101, 3.988, -15.114], [6.101, 0.33, -14.915], [2.617, 4.031, -14.915], [0.124, 5.074, -13.155], [8.593, 8.002, -13.155], [6.381, 4.354, -12.411], [2.336, 0.006, -12.411], [6.197, 0.021, -12.245], [2.52, 4.339, -12.245], [6.391, 6.509, -10.794], [2.326, 6.567, -10.794], [6.54, 2.213, -10.782], [2.177, 2.146, -10.782], [8.717, 6.538, -9.364], [0.0, 2.18, -9.239], [4.358, 2.18, -9.22], [4.358, 6.538, -9.1], [-0.005, -0.032, -7.725], [0.005, 4.391, -7.725], [4.366, 0.035, -7.654], [4.35, 4.324, -7.654], [6.537, 8.716, -6.152], [6.537, 4.358, -6.152], [2.179, 0.0, -6.152], [2.179, 4.358, -6.152], [6.537, 6.537, -4.608], [6.537, 2.179, -4.608], [2.179, 6.537, -4.608], [2.179, 2.179, -4.608], [8.716, 6.537, -3.064], [0.0, 2.179, -3.064], [4.358, 6.537, -3.064], [4.358, 2.179, -3.064], [0.0, 0.0, -1.532], [0.0, 4.358, -1.532], [4.358, 0.0, -1.532], [4.358, 4.358, -1.532], [6.537, 8.716, 0.0], [6.537, 4.358, 0.0], [2.179, 0.0, 0.0], [2.179, 4.358, 0.0], [6.537, 6.537, 1.544], [6.537, 2.179, 1.544], [2.179, 6.537, 1.544], [2.179, 2.179, 1.544], [8.716, 6.537, 3.088], [0.0, 2.179, 3.088], [4.358, 6.537, 3.088], [4.358, 2.179, 3.088], [0.0, 0.0, 4.62], [0.0, 4.358, 4.62], [4.358, 0.0, 4.62], [4.358, 4.358, 4.62], [6.537, 8.716, 6.152], [6.537, 4.358, 6.152], [2.179, 0.0, 6.152], [2.179, 4.358, 6.152], [6.497, 6.543, 7.704], [6.577, 2.173, 7.704], [2.19, 6.605, 7.738], [2.167, 2.112, 7.738], [4.401, 1.856, 9.219], [8.672, 6.858, 9.22], [4.363, 6.745, 9.332], [8.71, 1.968, 9.332], [3.827, 4.271, 10.077], [0.525, 4.442, 10.078], [5.078, 1.351, 11.861], [7.99, 7.365, 11.861], [2.177, 4.357, 12.017], [8.076, 1.484, 12.068], [4.991, 7.23, 12.067], [7.937, 4.325, 12.245], [5.13, 4.39, 12.246], [2.148, 1.441, 12.306], [2.202, 7.273, 12.306], [6.647, 5.974, 14.135], [6.42, 2.741, 14.135], [3.787, 0.148, 14.17], [0.564, 8.567, 14.17], [3.647, 2.92, 14.152], [0.869, 3.017, 14.236], [0.704, 5.794, 14.151], [3.481, 5.697, 14.236], [6.534, -0.001, 14.275], [2.175, 4.357, 16.294], [5.067, 1.483, 16.256], [7.999, 7.231, 16.256], [5.01, 7.185, 16.281], [7.892, 4.26, 16.265], [2.066, 1.348, 16.281], [8.056, 1.529, 16.282], [2.284, 7.366, 16.281], [5.174, 4.455, 16.265], [0.845, 3.028, 18.378], [3.762, 0.171, 18.331], [6.697, 5.94, 18.34], [3.608, 2.928, 18.296], [6.533, -0.001, 18.337], [0.742, 5.787, 18.296], [3.504, 5.686, 18.378], [6.369, 2.774, 18.34], [0.587, 8.543, 18.33], [2.175, 4.357, 20.382], [4.967, 1.534, 20.411], [8.098, 7.181, 20.411], [4.978, 7.185, 20.42], [7.853, 4.256, 20.451], [2.071, 1.311, 20.478], [8.088, 1.529, 20.419], [2.278, 7.403, 20.478], [5.212, 4.459, 20.451]]}}], "notes_on_the_results": {"notes": ["the search could add or remove atoms at the chemical potentials given, as if from a reservoir, and the interface energy includes what that gained; had the two crystals been their only source, with pure elements left over or the alloy's proportions shifted, the same cells would give 1.05 J/m², or less if those elements reacted in turn", "along (001) this ordered alloy is a stack of pure planes, and the search tried only three of each face's four endings, so which parent compound's layer meets the contact, and a surplus of up to a plane, may come from that limit or from only a slight preference"]}, "run_times": ["structure search with the learned potential PET-MAD, 3 runs (128 to 130 atoms): 714 to 1,143 s each on 16 vCPUs (AMD EPYC, Intel Xeon).", "r²SCAN relaxation in our DFT code, 3 runs (128 to 130 atoms): 112 to 236 s each on 16 vCPUs (AMD EPYC, Intel Xeon).", "r²SCAN single point in our DFT code (130 atoms): 266 s on 60 vCPUs (AMD EPYC).", "r²SCAN single point in our DFT code, 2 runs (128 atoms): 184 to 236 s each on 16 vCPUs (AMD EPYC)."]}